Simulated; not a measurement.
{"reaction": "V(O)Et3 → V(O)HEt2 + C2H4", "what": "β-Hydride elimination from Et in triethyloxovanadium, in the gas", "ligands": {"Et": "ethyl"}, "about": "Each species is calculated as one uncharged molecule in vacuum, in its lowest form found, whatever its form in a real solid, liquid or vapour. Molecules are chosen to fill series, and some have never been made.", "series": ["β-Hydride elimination from Et in M(O)Et3, in the gas", "β-Hydride elimination from X in V(O)X3, in the gas"], "method": {"program": "The DFT code, in Gaussian basis sets, with all electrons and scalar relativity (X2C).", "structures": "Shapes, conformers and spins were searched with the learned potential OrbMol-v2. The lowest few of each spin were then relaxed in PBE0-D3(BJ), which also gave the harmonic vibrations. That used x2c-TZVPPall on C and H, and the energies' basis on other atoms.", "energies": "Single points on those structures, each with a search for lower electronic states, in x2c-TZVPPall (quadruple zeta from K on) with added diffuse functions, and with no counterpoise correction. Open shells are unrestricted, and so is a singlet where that lowers it. Each species has the spin that is lowest in ωB97M-V, which is the main method. ωB97M(2) is a double hybrid.", "CCSD(T)": "On restricted Hartree–Fock orbitals, in x2c-TZVPPall, plus MP2's change on going to x2c-QZVPPall with added diffuse functions. Hf to Hg instead have cc-pwCVTZ-PP and cc-pwCVQZ-PP, with core potentials. The valence is correlated, with any shells just under it, and the rest is frozen. It isn't extrapolated to a complete basis.", "thermal_terms": "An ideal gas at 1 bar, of rigid rotors with PBE0-D3(BJ)'s unscaled harmonic vibrations. The entropy of modes under about 100 cm⁻¹ is damped by Grimme's formula. Only one conformer counts, so entropies and free energies of floppy molecules are rough. All the methods share these terms, and the spin–orbit shift.", "charges_and_bond_orders": "Intrinsic charges and spin populations come from the DFT code's own form of intrinsic atomic orbitals, and bond orders are Wiberg–Mayer indices in similar orbitals.", "spin_orbit_coupling": "Only degenerate radicals' first-order lowering is counted, from their PBE0 orbitals, or for a free atom from the DFT code's built-in PBE atom."}, "check_against_measurements": "This kind of step is unchecked, as the check had no such case. On 16 measured enthalpies of reductive elimination (of H2, CH4, SiH4 or a halogen, mostly from groups 13 and 14), ωB97M-V is off by a mean of 11 kJ/mol (3.7%), and passes the marks that were set beforehand.", "check_of_the_search": "Of 139 random reactions that were searched again, with 2.5 times the effort and other random starts, 0 of 263 species and 2 of 32 saddles came out over 4 kJ/mol lower. The largest fall in a barrier was 41 kJ/mol (13%). The reaction enthalpies moved by a mean of 0.1 kJ/mol (0.04%). That leaves out 1 whose repeat hadn't ended.", "products_less_reactants": {"enthalpy_at_298_K_kJ_per_mol": {"ωB97M-V": 118.1, "PBE0-D3(BJ)": 130.4, "r²SCAN-D4": 127.9, "ωB97M(2)": 106.8, "CCSD(T)": 105.1}, "agreement": "The 5 values agree on its sign. They span 25 kJ/mol, or 21% of ωB97M-V's.", "its_parts_kJ_per_mol": {"ωB97M-V electronic energy": 131.9, "spin–orbit shift": 0.0, "PBE0-D3(BJ) zero-point energy": -10.7, "heating to 298 K": -3.1}, "PBE0-D3(BJ)_entropy_at_298_K_J_per_mol_K": 117, "ωB97M-V_Gibbs_energy_at_1_bar_kJ_per_mol": {"298 K": 83, "500 K": 57, "700 K": 31}, "D3(BJ)_dispersion's_part_of_PBE0's_value_kJ_per_mol": 10.7}, "barrier": {"path": "One step, in the reactant's spin, in which a hydrogen moves from the ligand's β carbon to the centre, through a four-membered ring. No other mechanism was searched, and one may be faster.", "no_result": "The learned potential OrbMol-v2 found a saddle point, but neither PBE0-D3(BJ) nor ωB97M-V gave one from it that joins these reactants and products. That doesn't show that there is none."}, "species": [{"species": "V(O)Et3", "name": "triethyloxovanadium", "formula": "C6H15OV", "spin": "singlet", "starts_relaxed": {"by the learned potential": 32, "by DFT, until clearly higher": 3}, "in_PBE0-D3(BJ)": {"bonds_to_the_centre": [{"ligand": "O", "count": 1, "distances_Å": {"V–O": 1.559}, "bond_order": 2.09, "relaxed_force_constant_N_per_m": 874, "ligand's_intrinsic_charge_e": -0.49}, {"ligand": "Et", "count": 3, "distances_Å": {"V–C": 2.004}, "bond_order": 0.85, "relaxed_force_constant_N_per_m": 204, "ligand's_intrinsic_charge_e": -0.28}], "angles_degrees": {"C–V–C": [111, 112], "C–V–O": [107, 108]}, "centre's_charge_e": {"intrinsic": 1.33, "Bader": 1.89}, "dipole_moment_D": 2.76, "highest_filled_level_eV": -7.49, "orbital_gap_eV": 5.68, "zero_point_energy_kJ_per_mol": 511.4, "entropy_at_298_K_J_per_mol_K": 476, "strongest_harmonic_infrared_bands_[cm⁻¹,km/mol]": [[577, 69], [616, 65], [1113, 211], [3025, 63], [3034, 50]], "atoms_Å": "V 0.000 0.000 0.000; O 1.518 0.146 0.324; C 0.041 -2.586 1.595; C -0.743 -1.320 1.312; H 0.182 -3.178 0.688; H -0.465 -3.227 2.323; H 1.031 -2.350 1.986; H -0.864 -0.703 2.214; H -1.752 -1.532 0.928; C -1.555 -0.668 -2.408; C -0.130 -0.714 -1.877; H -2.260 -1.179 -1.745; H -1.638 -1.154 -3.385; H -1.909 0.358 -2.533; H 0.237 -1.744 -1.776; H 0.575 -0.187 -2.525; C -2.342 1.687 0.461; C -0.852 1.812 0.174; H -2.848 1.011 -0.234; H -2.527 1.312 1.470; H -2.851 2.653 0.380; H -0.334 2.440 0.900; H -0.665 2.240 -0.822"}}, {"species": "V(O)HEt2", "name": "diethylhydridooxovanadium", "formula": "C4H11OV", "spin": "singlet", "starts_relaxed": {"by the learned potential": 32, "by DFT, until clearly higher": 3}, "in_PBE0-D3(BJ)": {"bonds_to_the_centre": [{"ligand": "O", "count": 1, "distances_Å": {"V–O": 1.556}, "bond_order": 2.15, "relaxed_force_constant_N_per_m": 872, "ligand's_intrinsic_charge_e": -0.47}, {"ligand": "H", "count": 1, "distances_Å": {"V–H": 1.63}, "bond_order": 0.68, "relaxed_force_constant_N_per_m": 187, "ligand's_intrinsic_charge_e": -0.22}, {"ligand": "Et", "count": 1, "distances_Å": {"V–C": 2.02}, "bond_order": 0.74, "relaxed_force_constant_N_per_m": 200, "ligand's_intrinsic_charge_e": -0.18}, {"ligand": "Et", "count": 1, "distances_Å": {"V–C": 2.044}, "bond_order": 0.74, "relaxed_force_constant_N_per_m": 198, "ligand's_intrinsic_charge_e": -0.22}], "angles_degrees": {"C–V–C": [127], "C–V–H": [77, 124], "C–V–O": [109, 111], "H–V–O": [104]}, "centre's_charge_e": {"intrinsic": 1.09, "Bader": 1.76}, "dipole_moment_D": 3.32, "highest_filled_level_eV": -7.17, "orbital_gap_eV": 6.21, "zero_point_energy_kJ_per_mol": 366.6, "entropy_at_298_K_J_per_mol_K": 374, "strongest_harmonic_infrared_bands_[cm⁻¹,km/mol]": [[1076, 14], [1129, 160], [1434, 12], [1825, 155], [3092, 26]], "atoms_Å": "V 0.000 0.000 0.000; O 0.449 -1.406 -0.490; H -1.592 -0.180 0.300; C 1.378 0.327 1.853; C -0.071 -0.011 2.018; H 1.681 1.263 2.321; H 1.663 0.543 0.760; H 2.055 -0.479 2.125; H -0.286 -0.973 2.467; H -0.683 0.777 2.449; C -0.539 1.240 -1.868; C 0.773 1.459 -1.205; H -0.480 0.733 -2.829; H -1.182 2.117 -1.937; H -1.254 0.545 -1.252; H 0.892 2.428 -0.723; H 1.649 1.188 -1.784"}}, {"species": "C2H4", "name": "ethylene", "formula": "C2H4", "smiles": "C=C", "spin": "singlet"}], "run_times": ["search over shapes, conformers and spins, with the learned potential OrbMol-v2, 3 runs (6 to 23 atoms): 14 to 187 s each on 4 vCPUs (AMD EPYC).", "PBE0-D3(BJ) relaxations and vibrations, in the DFT code, 2 runs (17 to 23 atoms): 218 to 392 s each on 8 vCPUs (AMD EPYC).", "single points in four functionals, with PBE0's charges and bond orders, in the DFT code, 2 runs (17 to 23 atoms): 104 to 177 s each on 8 vCPUs (AMD EPYC).", "PBE0-D3(BJ) relaxations and vibrations, in the DFT code (6 atoms): 10 s on 4 vCPUs (AMD EPYC).", "single points in four functionals, with PBE0's charges and bond orders, in the DFT code (6 atoms): 17 s on 4 vCPUs (AMD EPYC).", "CCSD(T) in a triple-zeta basis, and MP2 in a quadruple-zeta one, in the DFT code (23 atoms): 1,007 s on 32 vCPUs (Intel Xeon).", "CCSD(T) in a triple-zeta basis, and MP2 in a quadruple-zeta one, in the DFT code (17 atoms): 232 s on 16 vCPUs (AMD EPYC).", "CCSD(T) in a triple-zeta basis, and MP2 in a quadruple-zeta one, in the DFT code (6 atoms): 5 s on 4 vCPUs (AMD EPYC).", "search for the saddle point, with the learned potential OrbMol-v2 (23 atoms): 865 s on 4 vCPUs (AMD EPYC).", "PBE0-D3(BJ) saddle search and vibrations, in the DFT code (23 atoms): 2,315 s on 8 vCPUs (AMD EPYC).", "ωB97M-V saddle search, relaxations and vibrations, in the DFT code (23 atoms): 1,853 s on 16 vCPUs (AMD EPYC)."]}